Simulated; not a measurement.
{"formula": "NaPTeO5", "space_group": "P-1", "property": "band gap under pressure", "method": {"name": "r²SCAN, from cells of slightly less and more volume with the shape and atoms relaxed, at 0 K", "program": "dft", "known_error": "In our tests of r²SCAN on nine mostly stiff crystals without moments, the gap's dE/d ln V was on average 1.0 eV from the measured one and its dE/dP 7 meV per GPa, though a soft crystal's error per GPa can be many times that."}, "notes": ["The slopes leave out spin–orbit coupling, which can change them.", "The remaining notes are on the crystal's structure and ground state.", "The gap in r²SCAN is typically 20 to 30% too narrow, by our tests."], "caution": "Some of these results are doubtful; see the notes after them.", "values": {"gap_slope_with_pressure_meV_per_GPa": -38.0, "gap_slope_with_log_volume_eV": 1.13, "least_direct_gap_slope_with_log_volume_eV": null, "hydrostatic_bulk_modulus_GPa": 29.8}, "structure": {"cell": {"a": 5.637, "b": 6.529, "c": 6.834, "alpha": 103.14, "beta": 106.66, "gamma": 109.38}, "sites": [["Na", "2i", 0.1738, 0.3567, 0.1219], ["P", "2i", 0.1777, 0.3633, 0.6748], ["Te", "2i", 0.3804, 0.9443, 0.7448], ["O", "2i", 0.0396, 0.6419, 0.2397], ["O", "2i", 0.0508, 0.2121, 0.4253], ["O", "2i", 0.2612, 0.9326, 0.9795], ["O", "2i", 0.3739, 0.6099, 0.7012], ["O", "2i", 0.3769, 0.2755, 0.8015]], "relaxed_in": "r²SCAN", "starting_structure": "a calculated one from the Open Quantum Materials Database"}, "ground_state": {"method": "r²SCAN", "program": "dft", "energy_above_hull_meV_per_atom": 0, "band_gap_eV": 4.28, "band_gap_with_spin_orbit_eV": 4.23, "magnetic_order": "none"}, "notes_on_the_results": {"notes": ["With 2% less and more volume (steps of 0.02 in ln V), and the shape and atoms relaxed, the pressure changes by +0.65 and −0.54 GPa, which is a bulk modulus of 29.8 GPa. Each 1% of volume changes a by 0.61%, b by 0.15% and c by 0.48%, and the angles too.", "The r²SCAN gap changes by −25 meV when squeezed and by +20 meV when stretched, so dE/d ln V is 1.13 eV and dE/dP is −38.0 meV per GPa.", "The least direct gap changes by −13 meV when squeezed and by +5 meV when stretched. Those make no single slope. The squeezed side alone gives a dE/d ln V of 0.66 eV and the stretched side 0.23, and neither counts as a result."]}, "run_times": {"this_property": ["r²SCAN relaxation in a fixed cell, 11 runs (16 atoms, 210 k-points): from 26 s (4 steps) to 52 s (8 steps) on 16 vCPUs (AMD EPYC), summing to 7.2 min.", "r²SCAN single point with band energies, 3 runs (16 atoms, 48 k-points): from 9 s to 10 s (both of those: bands at 72 k-points) on 16 vCPUs (AMD EPYC), summing to 29 s.", "Together these used 2.1 vCPU-hours."]}}